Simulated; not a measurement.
{"formula": "C16H15N3", "space_group": "P-1", "property": "relaxed structure and formation energy", "method": {"name": "r²SCAN+rVV10", "program": "dft", "known_error": "On molecular and organic crystals with hydrogen in our tests, none with a Hubbard U, it put 14 formation energies 0.1 eV per atom below their measured enthalpies, and made volumes 5% too small, on average. Its competing phases and elements may have used any of our builds. Put on one zero, their energies agreed within 0.13 meV per atom in nine of ten, but about one magnetic run in fifty ended in another state."}, "notes": ["The hull is built from a list of measured and predicted phases of these elements, in the same method. Most of those were relaxed by a learned potential and then loosely by DFT, which in a few left the potential's cell as it was.", "The formation energy leaves out zero-point energy, which matters with so much hydrogen.", "The cohesive energy is relative to free atoms, and not to free molecules.", "An organic compound can lie far above the hull and still keep, since its bonds change only over high barriers.", "The groups are judged by their atoms' distances, and leave out bonds to metals.", "A label such as C1 counts that element's sites, in the structure's order.", "The formation energy is relative to graphite, H₂ molecules and N₂ molecules.", "Our list of phases has no other structure of this formula, so none was compared.", "In a crystal of molecules, the gap in r²SCAN+rVV10 was typically 35 to 45% narrower than by G₀W₀ in our tests."], "values": {"formation_energy_eV_per_atom": -0.016, "energy_above_hull_meV_per_atom": 169, "cohesive_energy_eV_per_atom": 5.1, "band_gap_eV": 2.37, "gap_is_direct": true, "least_direct_gap_eV": 2.37, "density_g_per_cm3": 1.39, "volume_Å3_per_atom": 8.74, "magnetic_order": "none", "covalent_groups_of_non_metals_per_formula_unit": {"C16H15N3": 1}, "dimensions_of_bonding": 0, "is_polar": false, "nearest_neighbours_Å": {"C–H": 1.08, "C–N": 1.32, "N–N": 1.35, "C–C": 1.39}, "neighbours": {"C1, C4 and C6": "3 C at 1.39 to 1.50 Å", "C2": "2 N at 1.33 and 1.40 Å and 1 C at 1.39 Å", "C3, C8 and C12": "1 N at 1.32 to 1.37 Å and 2 C at 1.39 to 1.50 Å", "C5, C10, C11, C13 and C15": "1 H at 1.08 to 1.09 Å and 2 C at 1.39 to 1.40 Å (C–C–C 105 to 121°)", "C7 and C9": "2 H at 1.09 to 1.10 Å (106 to 107° apart) and 2 C at 1.50 to 1.52 Å (C–C–C 109 to 111°)", "C14 and C16": "3 H at 1.09 to 1.10 Å and 1 C at 1.49 to 1.50 Å", "H1, H2, H3, H4, H5, H6, H7, H8, H9, H10, H11, H12, H13, H14 and H15": "1 C at 1.08 to 1.10 Å", "N1": "2 C at 1.32 and 1.33 Å (118° apart)", "N2": "1 N at 1.35 Å and 2 C at 1.37 and 1.40 Å", "N3": "1 C at 1.35 Å and 1 N at 1.35 Å (C–N–N 105°)"}, "lowest_mixture_of_other_formulas": [{"formula": "C", "share_of_atoms": 0.426}, {"formula": "NH3", "space_group": "P2_13", "share_of_atoms": 0.353, "formation_energy_eV_per_atom": -0.365, "structure_is_from": "the Materials Project"}, {"formula": "CH4", "space_group": "I-43m", "share_of_atoms": 0.221, "formation_energy_eV_per_atom": -0.258, "structure_is_from": "the Materials Project"}], "energy_above_that_mixture_meV_per_atom": 169}, "structure": {"cell": {"a": 7.901, "b": 7.743, "c": 9.785, "alpha": 89.42, "beta": 83.22, "gamma": 90.23}, "sites": [["C", "2i", 0.0322, 0.2769, 0.4349], ["C", "2i", 0.0659, 0.7638, 0.1239], ["C", "2i", 0.0733, 0.498, 0.2534], ["C", "2i", 0.0818, 0.5416, 0.7929], ["C", "2i", 0.0891, 0.1842, 0.5427], ["C", "2i", 0.1469, 0.3861, 0.3524], ["C", "2i", 0.1507, 0.7315, 0.5906], ["C", "2i", 0.1551, 0.4249, 0.8812], ["C", "2i", 0.1676, 0.7078, 0.7428], ["C", "2i", 0.1712, 0.9084, 0.1023], ["C", "2i", 0.258, 0.1938, 0.5684], ["C", "2i", 0.3089, 0.8739, 0.175], ["C", "2i", 0.3188, 0.3893, 0.3759], ["C", "2i", 0.3215, 0.4624, 0.9339], ["C", "2i", 0.3737, 0.2937, 0.4831], ["C", "2i", 0.4598, 0.9864, 0.1859], ["H", "2i", -0.0012, 0.104, 0.6074], ["H", "2i", 0.1085, 0.8165, 0.8019], ["H", "2i", 0.1496, 0.0227, 0.0426], ["H", "2i", 0.2078, 0.8527, 0.5499], ["H", "2i", 0.22, 0.6279, 0.533], ["H", "2i", 0.3018, 0.7064, 0.7589], ["H", "2i", 0.2988, 0.1234, 0.6548], ["H", "2i", 0.3358, 0.5979, 0.9598], ["H", "2i", 0.3312, 0.383, 0.0253], ["H", "2i", 0.4073, 0.4718, 0.313], ["H", "2i", 0.4286, 0.4284, 0.8574], ["H", "2i", 0.4518, 0.1044, 0.1253], ["H", "2i", 0.4216, 0.0792, 0.8516], ["H", "2i", 0.4664, 0.0231, 0.2927], ["H", "2i", 0.5059, 0.3, 0.5023], ["N", "2i", 0.0832, 0.2748, 0.9202], ["N", "2i", 0.1474, 0.6515, 0.2081], ["N", "2i", 0.296, 0.719, 0.2397]], "relaxed_in": "r²SCAN+rVV10", "before_relaxation": {"source": "a measured one from the Crystallography Open Database", "space_group": "P-1", "cell": {"a": 7.943, "b": 7.966, "c": 9.943, "alpha": 87.64, "beta": 82.63, "gamma": 89.94}, "sites": [["C", "2i", 0.0291, 0.2808, 0.4344], ["C", "2i", 0.0656, 0.7659, 0.1244], ["C", "2i", 0.0701, 0.5032, 0.2553], ["C", "2i", 0.0806, 0.5352, 0.7918], ["C", "2i", 0.0864, 0.1854, 0.5389], ["C", "2i", 0.1436, 0.391, 0.355], ["C", "2i", 0.1505, 0.7289, 0.5925], ["C", "2i", 0.1519, 0.4197, 0.8817], ["C", "2i", 0.1642, 0.6992, 0.7433], ["C", "2i", 0.1678, 0.9054, 0.1046], ["C", "2i", 0.2539, 0.1945, 0.5637], ["C", "2i", 0.3012, 0.8734, 0.179], ["C", "2i", 0.3127, 0.3953, 0.3783], ["C", "2i", 0.315, 0.4574, 0.9349], ["C", "2i", 0.3672, 0.2964, 0.4824], ["C", "2i", 0.4481, 0.9844, 0.1932], ["H", "2i", 0.0097, 0.1124, 0.5944], ["H", "2i", 0.1081, 0.7918, 0.7952], ["H", "2i", 0.1508, 0.0038, 0.0509], ["H", "2i", 0.1977, 0.841, 0.5619], ["H", "2i", 0.2184, 0.6436, 0.5402], ["H", "2i", 0.2851, 0.6967, 0.758], ["H", "2i", 0.2903, 0.1301, 0.6371], ["H", "2i", 0.3149, 0.5745, 0.9617], ["H", "2i", 0.3266, 0.3826, 0.0139], ["H", "2i", 0.3912, 0.4663, 0.3225], ["H", "2i", 0.4104, 0.4399, 0.8641], ["H", "2i", 0.4374, 0.0907, 0.1419], ["H", "2i", 0.4462, 0.0711, 0.8422], ["H", "2i", 0.4499, 0.0066, 0.2892], ["H", "2i", 0.4829, 0.2992, 0.4973], ["N", "2i", 0.0821, 0.2726, 0.9213], ["N", "2i", 0.1429, 0.655, 0.2108], ["N", "2i", 0.2887, 0.7213, 0.2446]]}}, "measured": ["Measured at 120 K: a = 7.943 Å, b = 7.966 Å, c = 9.943 Å, α = 87.64°, β = 82.63° and γ = 89.94° (Portilla et al., Acta Crystallographica C, 2007; COD 2016108). The relaxed volume is 4.7% smaller. In the measured cell, the relaxed fractional coordinates put every atom but H within 0.12 Å of its measured place, and every H within 0.25 Å. A measured place of H is often rough, above all where it was found with X-rays, which hardly see H and put it too near the atom that it is bonded to."], "notes_on_the_results": {"notes": ["DFT reaches this structure both by itself and after a learned potential has taken the relaxation's first steps. No distortion of lower symmetry was looked for, except any that an order of spins or orbitals brings, so the crystal may be unstable against one.", "The strongest bonds, judged by their lengths, form separate C₁₆H₁₅N₃ groups, and the shortest contact between those is H–H at 2.12 Å. Between atoms other than H it is C–N at 3.17 Å.", "No moments survive from a start with parallel spins.", "The band gap is direct, at the zone-boundary point k = (0.5, −0.5, 0). Here k is in the reciprocal axes of the conventional cell."]}, "run_times": {"relaxation_and_ground_state": ["The learned potential PET-MAD, first guess at the structure, which DFT may not use (68 atoms): 70 s on 4 vCPUs (AMD EPYC).", "r²SCAN+rVV10 single point, 2 runs (68 atoms, 18 k-points, spin-polarised): 9 to 15 s each on 16 vCPUs (AMD EPYC).", "r²SCAN+rVV10 relaxation, 4 runs (68 atoms): from 12 s (12 k-points, 11 steps) to 41 s (18 k-points, 14 steps) on 16 vCPUs, summing to 98 s.", "r²SCAN+rVV10 single point with band energies, 2 runs (68 atoms, 16 k-points): 16 s (bands at 7 k-points) and 24 s (bands at 80 k-points) on 16 vCPUs.", "Together these used 48 vCPU-minutes."]}}